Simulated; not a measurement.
{"formula": "C16H15AgClN3", "space_group": "P-1", "property": "orbital make-up of the electronic states", "method": {"name": "r²SCAN+rVV10, with Löwdin's projections of the states", "program": "our DFT code", "known_error": "In our tests on 61 crystals, our DFT code and VASP agreed within 0.05 eV on a centre and 1 point on a share nine times in ten, but another choice of orbitals often changes a share by 10 to 60% of itself, and typically moves a centre by 0.1 eV, or by 0.3 for an early metal's d and 0.7 for a metal's p."}, "notes": ["Our DFT code projects the states on free atoms' orbitals, made orthogonal by Löwdin's method, and our own script averages over energy, so counts and shares are approximate.", "A shell's centre is the mean energy of the middle 80% of its filled states, over all its element's atoms, and its marks are the means around their 10% and 90% points. Its count includes its share of the bonds, so a formally empty shell has one too.", "Energies are from the valence-band top, and states are counted down to −12 eV. A shell may have gaps between its marks, so its centre is a mean and needn't be a level. Weight in a distant band can pull a mark far out, and the centre too.", "The shares of the highest filled and the lowest empty state are means over any states that are degenerate with them. Those within 0.3 eV can differ, since a flatter band nearby can outweigh that state.", "The rest of the states lies in shells that aren't named, such as most elements' outer s, or in no orbital, as between the atoms. Most metals' empty p shells aren't projected on, so their neighbours' counts and shares take in part of that weight.", "The remaining notes are on the crystal's structure and ground state.", "r²SCAN+rVV10 puts Cu's and Ag's filled d levels too high, so such a compound's gap is typically 0.6 to 1.1 eV too narrow, and can close."], "caution": "Some of these results are doubtful; see the notes after them.", "values": {"filled_shells": {"Ag 4d": {"electrons_per_atom": 9.7, "centre_eV": -2.64, "lower_mark_eV": -4.2, "upper_mark_eV": -1.1}, "C 2p": {"electrons_per_atom": 2.9, "centre_eV": -5.13, "lower_mark_eV": -9.7, "upper_mark_eV": -1.5}, "N 2p": {"electrons_per_atom": 2.9, "centre_eV": -6.14, "lower_mark_eV": -11.5, "upper_mark_eV": -2.1}, "H 1s": {"electrons_per_atom": 0.7, "centre_eV": -5.97, "lower_mark_eV": -10.1, "upper_mark_eV": -3.4}, "Cl 3p": {"electrons_per_atom": 5.7, "centre_eV": -1.73, "lower_mark_eV": -3.5, "upper_mark_eV": -1.1}}, "shares_within_0.3_eV_of_the_valence_band_top_percent": {"Ag 4d": 36, "C 2p": 31, "Cl 3p": 6, "N 2p": 4, "H 1s": 1, "the rest": 23}, "shares_within_0.3_eV_of_the_conduction_band_bottom_percent": {"N 2p": 49, "C 2p": 43, "H 1s": 3, "Ag 4d": 1, "the rest": 5}, "shares_of_the_highest_filled_state_percent": {"Ag 4d": 34, "C 2p": 33, "Cl 3p": 7, "N 2p": 4, "H 1s": 1, "the rest": 22}, "shares_of_the_lowest_empty_state_percent": {"N 2p": 49, "C 2p": 43, "H 1s": 2, "Ag 4d": 1, "the rest": 6}}, "structure": {"cell": {"a": 5.941, "b": 11.544, "c": 11.872, "alpha": 111.15, "beta": 102.41, "gamma": 90.87}, "sites": [["Ag", "2i", 0.1751, 0.4972, 0.1208], ["C", "2i", 0.0134, 0.1581, 0.4802], ["C", "2i", 0.0325, 0.3182, 0.0036], ["C", "2i", 0.0179, 0.966, 0.26], ["C", "2i", 0.1497, 0.7587, 0.99], ["C", "2i", 0.1872, 0.9803, 0.7255], ["C", "2i", 0.1878, 0.8839, 0.614], ["C", "2i", 0.2174, 0.1039, 0.4639], ["C", "2i", 0.2206, 0.0069, 0.3534], ["C", "2i", 0.273, 0.274, 0.8452], ["C", "2i", 0.2905, 0.3558, 0.3723], ["C", "2i", 0.2598, 0.6135, 0.8012], ["C", "2i", 0.2919, 0.7297, 0.8989], ["C", "2i", 0.4, 0.2093, 0.1797], ["C", "2i", 0.4328, 0.3253, 0.2775], ["C", "2i", 0.3948, 0.5869, 0.7151], ["C", "2i", 0.4654, 0.8176, 0.9069], ["N", "2i", 0.0267, 0.8687, 0.1462], ["N", "2i", 0.1022, 0.2442, 0.9042], ["N", "2i", 0.1819, 0.8707, 0.0833], ["H", "2i", 0.0082, 0.2344, 0.5656], ["H", "2i", 0.1262, 0.2969, 0.3372], ["H", "2i", 0.1265, 0.5429, 0.7917], ["H", "2i", 0.1964, 0.2488, 0.7467], ["H", "2i", 0.255, 0.4536, 0.4006], ["H", "2i", 0.2664, 0.1391, 0.1707], ["H", "2i", 0.3425, 0.0115, 0.8002], ["H", "2i", 0.3207, 0.3742, 0.8892], ["H", "2i", 0.3451, 0.8399, 0.6014], ["H", "2i", 0.3746, 0.1384, 0.537], ["H", "2i", 0.3756, 0.9615, 0.3386], ["H", "2i", 0.3832, 0.3414, 0.4558], ["H", "2i", 0.4262, 0.2256, 0.8579], ["H", "2i", 0.3685, 0.4953, 0.6416], ["H", "2i", 0.4949, 0.9078, 0.9825], ["Cl", "2i", 0.3151, 0.6875, 0.2881]], "relaxed_in": "r²SCAN+rVV10", "starting_structure": "a measured one from the Crystallography Open Database"}, "ground_state": {"method": "r²SCAN+rVV10", "program": "our DFT code", "energy_above_hull_meV_per_atom": 253, "magnetic_order": "none"}, "notes_on_the_results": {"notes": ["What a shell has below the lowest energy that is counted, as in the 2s bands of N, O and F, is left out, so its count can be short. That limit may run through a band here, so the marks and centres of N 2p and H 1s may depend on it.", "The remaining notes are on the crystal's structure and ground state.", "Its volume ends 6% smaller than in the measured structure from which it began. The calculation leaves out thermal and zero-point expansion."]}, "run_times": {"this_property": ["Our DFT code, r²SCAN+rVV10 single point with density of states (72 atoms, 45 k-points, 360-point k-mesh for the density of states): 4.3 min on 16 vCPUs (AMD EPYC)."]}}